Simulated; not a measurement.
{"formula": "BaSb2Xe5F22", "space_group": "Fmmm", "property": "surface energy and band edges", "of": {"face": "(3 1 1)", "terminations": ["F, with BaXe (out of BaSbXe2F2) at 0.22 Å, F at 0.43 Å, F at 0.71 Å, half a plane of F at 0.96 Å, F at 1.35 Å, half a plane of F at 1.44 Å, F at 1.55 Å, F at 1.86 Å and SbXe3 at 2.10 Å beneath it as cut", "F, with half a plane of F at 0.49 Å, half a plane of F at 0.94 Å, SbXeF2 (out of BaSbXe2F2) at 1.74 Å and F at 2.23 Å beneath it as cut"]}, "method": {"name": "r²SCAN on a slab", "program": "dft"}, "notes": ["The cut isn't flat, but goes round some atoms.", "The cut breaks 4.6 Ba–F (2.77 to 2.97 Å) bonds per nm², for the two new faces together.", "The slab's two sides differ, so its energy and stress are their means, and any pair of numbers is in the order of the terminations.", "The slab is bare and stoichiometric. A learned potential (PET-OMat) chose its cut.", "The values leave out spin–orbit coupling.", "The remaining notes are on the crystal's structure and ground state.", "The gap of a halide in r²SCAN is typically 25 to 35% too narrow, by our tests."], "caution": "Some of these results are doubtful; see the notes after them.", "values": {"mean_surface_energy_J_per_m2": null, "ionisation_energy_eV": null, "electron_affinity_eV": null}, "structure": {"cell": {"a": 12.271, "b": 13.779, "c": 13.706}, "sites": [["Ba", "4a", 0, 0, 0], ["Sb", "8d", 0.25, 0, 0.25], ["Xe", "4b", 0, 0, 0.5], ["Xe", "8c", 0, 0.25, 0.25], ["Xe", "8e", 0.25, 0.25, 0], ["F", "8h", 0, 0.3544, 0], ["F", "16m", 0, 0.1787, 0.1215], ["F", "16n", 0.1227, 0, 0.1704], ["F", "16o", 0.1838, 0.1162, 0], ["F", "32p", 0.1857, 0.0971, 0.3284]], "relaxed_in": "r²SCAN", "starting_structure": "a measured one from the Crystallography Open Database", "slab": {"atoms": 150, "thickness_A": 18.8, "surface_cell": {"a": 9.72, "b": 16.52, "gamma": 73.2}}}, "ground_state": {"method": "r²SCAN", "program": "dft", "energy_above_hull_meV_per_atom": 0, "magnetic_order": "none"}, "notes_on_the_results": {"notes": ["As cut, the slab seems to have an electric field inside, from a polar cut or from charge that passes between its sides, and it wasn't relaxed. Another termination of this face needn't have one. Such a field tilts a slab's levels, and makes its energy depend on its thickness. So its figures are unreliable, and none is given as a value."], "on_the_method": {"known_error": "None applies, since it gives no value."}}, "run_times": {"this_property": ["The learned potential PET-OMat, first guess at the structure, which DFT may not use (30 atoms): 12 s on 4 vCPUs (AMD EPYC).", "The learned potential PET-OMat, screening and relaxations of candidate slabs, 5 runs (at most 128 atoms): from 5.2 min (1 face) to 21 min (13 faces) on 16 vCPUs, summing to 49 min.", "r²SCAN single point, 19 runs: from 10 s (60 atoms, 4 k-points, cell with vacuum) to 22 min (150 atoms, 24 k-points, cell with vacuum) on 16 vCPUs, summing to 53 min.", "r²SCAN single point, 4 runs (30 atoms, 36 k-points): 45 to 62 s each on 4 vCPUs (Intel Xeon), summing to 3.4 min.", "r²SCAN relaxation in a fixed cell, 2 runs (4 k-points, cell with vacuum): 33 s (60 atoms, 7 steps) and 35 s (90 atoms, 6 steps) on 16 vCPUs (AMD EPYC).", "r²SCAN single point with band energies (90 atoms, 9 k-points, bands at 10 k-points, cell with vacuum): 91 s on 16 vCPUs (Intel Xeon).", "r²SCAN single point with band energies, 2 runs (30 atoms, bands at 1 k-point): 19 s (2×2×2 k-mesh) and 28 s (16 k-points) on 4 vCPUs (Intel Xeon).", "HSE06 single point with band energies (30 atoms, 2×2×2 k-mesh, bands at 2 k-points): 28 s on 16 vCPUs (AMD EPYC).", "HSE06 single point (60 atoms, 4 k-points, cell with vacuum): 45 s on 16 vCPUs (AMD EPYC).", "Together these used 29 vCPU-hours.", "These runs were for 6 cuts of its faces together."]}}